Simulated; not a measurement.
{"formula": "SrCa2", "space_group": "P-3m1", "property": "magnetic ground state among collinear orders", "method": {"name": "r²SCAN", "program": "dft", "known_error": "On metals with no moment on V to Ni or in an f shell in our tests, it told rightly whether a magnet has a net moment or is an antiferromagnet in 4 of 7, gave moments to 7 of 18 that have no magnetic order, and made weak magnets' moments several times too large. Its competing phases and elements may have used any of our builds. Put on one zero, their energies agreed within 0.13 meV per atom in nine of ten, but about one magnetic run in fifty ended in another state."}, "notes": ["The moments are spins alone, and a site's is that within a sphere whose radius is about 0.4 of its atom's shortest bond."], "caution": "Some of these results are doubtful; see the notes after them.", "structure": {"cell": {"a": 4.067, "c": 9.914}, "sites": [["Sr", "1a", 0, 0, 0], ["Ca", "2d", "1/3", "2/3", 0.3409]], "relaxed_in": "r²SCAN", "starting_structure": "a calculated one from the Alexandria database"}, "values": {"magnetic_order": "ferromagnetic", "kind_of_order_is_decided_in_this_method": false, "net_moment_μB_per_formula_unit": 0.51, "magnetisation_T": 0.042, "site_moments_μB": {"Sr": 0.12, "Ca": 0.05}, "spin_polarisation_at_fermi_level_percent": -8, "list_of_orders": [{"order": "parallel spins", "energy_meV_per_magnetic_atom": 0}, {"order": "no moments", "energy_meV_per_magnetic_atom": 7.2}]}, "ground_state": {"method": "r²SCAN", "program": "dft", "energy_above_hull_meV_per_atom": 30}, "notes_on_the_results": {"notes": ["By their coarse meshes of k-points, the list's energies can be several meV off.", "The polarisation is averaged over about 0.1 eV, and is negative since it favours the minority spin.", "Another structure of this formula, one built by analogy in space group P-62m, lies 29 meV per atom below the crystal.", "The magnetic order is undecided, since a rougher run with opposed spins, which are slight within the atomic spheres, ended near or below parallel spins and wasn't followed up. The values are for the lowest of the other states. DFT often gives a metal weak moments that the real one lacks, so this one's may not be real.", "No state is clearly lower than this one, of those found from five collinear starts. The list's distances and energies, per Sr, are from rougher runs with fewer k-points, on the structure relaxed from parallel spins. With the two compared states relaxed and with the full k-points, the best other state lies 8.3 meV per Sr higher. Most of the moment lies outside the spheres of the atoms that count as magnetic, so these energies aren't couplings between those atoms' spins. One rougher run, whose opposed spins are slight within the atomic spheres, ended 3.5 meV per Sr above parallel spins, and isn't counted among the other states. So parallel spins may lead by less or not at all."]}}